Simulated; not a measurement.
{"formula": "NiMn(PO4)2", "space_group": "R3", "property": "effective masses", "method": {"name": "r²SCAN+U without spin–orbit coupling or phonons, as the bare bands' conductivity masses, averaged over each edge's carriers at 300 K", "program": "The DFT code and BoltzTraP2 26.3.1"}, "notes": ["A carrier's mass is the harmonic mean over directions.", "The distance to the next band is the least at one k-point, among the states within 0.1 eV of the edge.", "A density-of-states mass is that of one band with both spins which would hold as many carriers.", "The moments are held in their order, which a real crystal may have lost at 300 K. Another order, even of nearly the same energy, can halve or double a heavy mass.", "These masses can depend strongly on the U, and with the same U two codes differed by a quarter in one of our tests. Real carriers in such a crystal may hop as small polarons, which are left out.", "Coordinates of k are in the reciprocal axes of the conventional cell.", "The remaining notes are on the crystal's structure and ground state.", "In our tests on oxides, the gap in r²SCAN with a U missed measured ones by 0.5 eV on average, and was about as often too wide as too narrow.", "r²SCAN+U can choose the wrong magnetic order, or give one to a crystal that really has none."], "caution": "Some of these results are doubtful; see the notes after them.", "structure": {"cell": {"a": 8.396, "c": 20.152}, "sites": [["Ni", "3a", 0, 0, 0], ["Ni", "3a", 0, 0, 0.1373], ["Ni", "3a", 0, 0, 0.5003], ["Mn", "3a", 0, 0, 0.3574], ["Mn", "3a", 0, 0, 0.6407], ["Mn", "3a", 0, 0, 0.858], ["P", "9b", -0.0032, 0.7103, 0.7477], ["P", "9b", 0.0422, 0.374, 0.9142], ["O", "9b", 0.0122, 0.2102, 0.1842], ["O", "9b", 0.027, 0.1812, 0.9226], ["O", "9b", 0.0186, 0.8401, 0.4228], ["O", "9b", 0.1467, 0.4728, 0.9774], ["O", "9b", 0.1427, 0.6701, 0.479], ["O", "9b", 0.1687, 0.7035, 0.3543], ["O", "9b", 0.1692, 0.6999, 0.7355], ["O", "9b", 0.161, 0.4958, 0.2451]], "relaxed_in": "r²SCAN+U (U = 2.4 eV on Ni and 1.7 eV on Mn)", "starting_structure": "a calculated one from the Materials Project"}, "values": {"electron_mass_mₑ": 3.5, "electron_masses_by_direction_mₑ": {"in the ab plane": 3.4, "along c": 3.8}, "electron_density_of_states_mass_mₑ": 5.7, "effective_density_of_conduction_states_at_300_K_per_cm3": 3.4e+20, "conduction_bottom_at": "zone-boundary point k = (0, 0.5, 1)", "distance_to_the_next_conduction_band_of_its_spin_eV": 0.0, "distance_to_the_conduction_bottom_of_the_other_spin_eV": 0.09, "hole_mass_mₑ": 17, "hole_masses_by_direction_mₑ": {"in the ab plane": 14, "along c": 31}, "hole_density_of_states_mass_mₑ": 12, "effective_density_of_valence_states_at_300_K_per_cm3": 1.1e+21, "valence_top_at": "near k = (0.73, −0.4, 0.13)", "distance_to_the_next_valence_band_of_its_spin_eV": 0.0, "distance_to_the_valence_top_of_the_other_spin_eV": 0.05}, "ground_state": {"method": "r²SCAN+U", "program": "dft", "energy_above_hull_meV_per_atom": 44, "magnetic_order": "ferrimagnetic", "kind_of_order_is_decided_in_this_method": false}, "notes_on_the_results": {"notes": ["The gap of these bands, 1.25 eV, is well under HSE06's, 2.13, but HSE06 can overstate the gaps of such compounds, so either may be the nearer.", "The remaining notes are on the crystal's structure and ground state.", "The magnetic order is undecided, since the lowest states are too close to rank with confidence.", "The gap depends on the order: in r²SCAN+U and on the same k-points, another state, with opposed spins and no net moment, has a gap that is 0.13 eV narrower."], "on_the_method": {"known_error": "We have no test on magnets or on bands as narrow as its electrons' and holes', whose masses depend strongly on the functional and the U, and whose real carriers often hop as small polarons."}}, "run_times": {"this_property": ["r²SCAN+U single point with band energies, 6 runs (36 atoms, 128 k-points, spin-polarised): from 37 s (bands at 1 k-point) to 5.5 min (bands at 320 k-points) on 16 vCPUs (AMD EPYC), summing to 18 min.", "BoltzTraP2, band interpolation and Boltzmann transport (36 atoms, 11 bands, 441 irreducible k-points): 6 s on 4 vCPUs (AMD EPYC).", "Together these used 4.9 vCPU-hours."]}}